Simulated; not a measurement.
{"formula": "Fe2MnGa", "space_group": "Fm-3m", "property": "relaxed structure and ground state", "method": {"name": "revPBE", "program": "dft", "in_general": "The crystal is relaxed with density functional theory in a plane-wave PAW code, using revPBE, a GGA functional, with spin. DFT starts from a learned potential's guess (PET-MAD or PET-OMat) where that lies near the starting structure, and from the starting structure too where the guess goes far. A few collinear magnetic orders are tried wherever a moment survives, and the relaxation keeps the starting symmetry unless such an order lowers it. All this is at 0 K, for perfectly ordered crystals, without zero-point energy, spin–orbit coupling, a Hubbard U or long-range dispersion forces."}, "values": {"volume_Å3_per_atom": 11.71, "density_g_per_cm3": 8.38, "formation_energy_eV_per_atom": -0.047, "band_gap_eV": 0.0, "magnetic_order": "antiferromagnetic", "net_spin_moment_μB_per_formula_unit": 0.0, "largest_atomic_spin_moment_μB": 2.38}, "structure": {"cell": {"a": 5.722}, "sites": [["Fe", "8c", 0.25, 0.25, 0.25], ["Mn", "4a", 0, 0, 0], ["Ga", "4b", 0.5, 0.5, 0.5]], "relaxed_in": "revPBE", "starting_structure": "a calculated one from the Materials Project", "before_relaxation": {"space_group": "Fm-3m", "cell": {"a": 5.693}, "sites": [["Fe", "8c", 0.25, 0.25, 0.25], ["Mn", "4a", 0, 0, 0], ["Ga", "4b", 0.5, 0.5, 0.5]]}}, "notes_on_the_results": {"notes": ["Relaxed Fe₂MnGa: space group Fm-3m, 4 atoms in the primitive cell, 11.71 Å³ per atom, 8.38 g/cm³", "Neighbours: Fe has 4 Mn at 2.48 Å, 4 Ga at 2.48 Å and 6 Fe at 2.86 Å. Mn has 8 Fe at 2.48 Å and 6 Ga at 2.86 Å. Ga has 8 Fe at 2.48 Å and 6 Mn at 2.86 Å.", "Formation energy: −0.047 eV per atom, from ferromagnetic bcc Fe (space group Im-3m), α-Mn (space group I-43m, taken as ferrimagnetic, unlike the real metal) and α-Ga (space group Cmce).", "Magnetism: antiferromagnetic, with no net moment. Spins are opposed in 2/3 of the Mn–Mn pairs at 4.05 Å and in none at 5.72 Å. The spins form alternating (100) layers, 2.9 Å apart. The moments within atomic spheres, whose radii are about 0.4 of each atom's shortest bond and so grow with it, are Mn ±2.38 μB.", "This is the lowest state found from 13 collinear starts. On the structure relaxed from parallel spins, rougher runs with fewer k-points give the states these energies in meV per Mn, by the share of Mn–Mn pairs that are opposed: this order (2/3 at 4.05 Å), −10.9; half at 4.05 Å, −8.4; parallel on Mn with Fe opposed, 0; no moments, +800. With each relaxed and with the full k-points, this state lies 11.8 meV per Mn below the state whose large Mn spins are parallel.", "Band gap (revPBE): none, as the valence and conduction bands overlap, by at least 0.22 eV. The density of states at the Fermi level, averaged over about 0.1 eV, is 0.24 per eV per atom."]}, "run_times": {"this_calculation": ["The learned potential PET-OMat, first guess at the structure, which DFT may not use (4 atoms): 9 s on 4 vCPUs (AMD EPYC).", "revPBE single point, 18 runs: from 4 s (4 atoms, 6×6×6 k-mesh, spin-polarised) to 30 s (8 atoms, 2,048 k-points, spin-polarised) on 4 vCPUs (AMD EPYC), summing to 2.4 min.", "revPBE relaxation, 4 runs (4 atoms, spin-polarised): from 8 s (9×9×9 k-mesh, 5 steps) to 20 s (16×16×16 k-mesh, 4 steps) on 4 vCPUs (AMD EPYC), summing to 47 s.", "revPBE relaxation (8 atoms, 2,048 k-points, spin-polarised, 5 steps): 16 s on 16 vCPUs (AMD EPYC).", "revPBE single point with band energies, 3 runs (8 atoms, 2,048 k-points, spin-polarised): from 10 s (bands at 205 k-points) to 11 s (bands at 327 k-points) on 16 vCPUs (AMD EPYC), summing to 32 s.", "revPBE single point with band energies (8 atoms, 2,048 k-points, bands at 6 k-points, spin-polarised): 15 s on 4 vCPUs (AMD EPYC).", "Together these used 27 vCPU-minutes."]}}